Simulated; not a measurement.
{"formula": "Ba2RhZn6", "space_group": "P-3m1", "property": "orbital make-up of the electronic states", "method": {"name": "r²SCAN, with Löwdin's projections of the states", "program": "our DFT code", "known_error": "In our tests on 61 crystals, our DFT code and VASP agreed within 0.05 eV on a centre and 1 point on a share nine times in ten, but another choice of orbitals often changes a share by 10 to 60% of itself, and typically moves a centre by 0.1 eV, or by 0.3 for an early metal's d and 0.7 for a metal's p."}, "notes": ["Our DFT code projects the states on free atoms' orbitals, made orthogonal by Löwdin's method, and our own script averages over energy, so counts and shares are approximate.", "A shell's centre is the mean energy of the middle 80% of its filled states, over all its element's atoms, and its marks are the means around their 10% and 90% points. Its count includes its share of the bonds, so a formally empty shell has one too.", "In our tests against measurement (in arXiv:1505.05245 and arXiv:2007.11150), r²SCAN put the d states of Zn and Cd 1.6 to 3.2 eV too high.", "Energies are from the Fermi level, and states are counted down to −12 eV, or −17 for Ba 5p and Zn 3d. A shell may have gaps between its marks, so its centre is a mean and needn't be a level. Weight in a distant band can pull a mark far out, and the centre too.", "Densities of states are of both spins, and are converged to about 5%, except beside narrow peaks and in dips. Those at the Fermi level are averaged over about 0.1 eV, so beside a steep edge they take in its tail.", "The empty d shell of Ba is projected on for the shares, and not for the counts.", "The d shell of Ba is wide enough to take in part of the neighbours' states, so its weight at the Fermi level can be too high.", "These states are calculated without spin–orbit coupling, which would split Ba 5p."], "caution": "Some of these results are doubtful; see the notes after them.", "structure": {"cell": {"a": 6.469, "c": 5.797}, "sites": [["Ba", "2d", "1/3", "2/3", 0.1723], ["Rh", "1a", 0, 0, 0], ["Zn", "6i", 0.1487, 0.8513, 0.675]], "relaxed_in": "r²SCAN", "starting_structure": "a calculated one from the Alexandria database"}, "values": {"filled_shells": {"Ba 5p": {"electrons_per_atom": 6.0, "centre_eV": -13.8, "lower_mark_eV": -14.0, "upper_mark_eV": -13.7}, "Rh 4d": {"electrons_per_atom": 9.0, "centre_eV": -2.12, "lower_mark_eV": -3.9, "upper_mark_eV": -1.2}, "Zn 3d": {"electrons_per_atom": 10.0, "centre_eV": -7.35, "lower_mark_eV": -7.7, "upper_mark_eV": -7.0}}, "states_at_the_fermi_level_per_eV_per_atom": 0.49, "mean_states_per_eV_per_atom_in_ranges_from_the_fermi_level": {"−1.5 to 0 eV": 0.43, "−0.3 to 0 eV": 0.45, "0 to 0.3 eV": 0.59, "0 to 1.5 eV": 0.54}, "shares_at_the_fermi_level_percent": {"Ba 5d": 40, "Rh 4d": 9, "Zn 3d": 1, "the rest": 50}, "states_at_the_fermi_level_per_eV_per_atom_of_its_element": {"Ba 5d": 0.89, "Rh 4d": 0.4, "Zn 3d": 0.007}}, "ground_state": {"method": "r²SCAN", "program": "our DFT code", "energy_above_hull_meV_per_atom": 130, "magnetic_order": "none"}, "notes_on_the_results": {"notes": ["Within 1.5 eV of the Fermi level the density of states, per eV and atom and averaged over about 0.1 eV, is highest (0.72) at the upper end of that range. Within 1.5 eV of the Fermi level it is lowest (0.33) at −1.15 eV.", "The rest of the states lies in shells that aren't named, such as most elements' outer s, or in no orbital, as between the atoms. At the Fermi level it is so large that the named shells are a poor description. Most metals' empty p shells aren't projected on, so their neighbours' counts and shares take in part of that weight."]}, "run_times": {"this_property": ["Our DFT code, r²SCAN single point with density of states, 2 runs (9 atoms, 294 k-points, 12×12×12 k-mesh for the density of states): 31 s each on 16 vCPUs (Intel Xeon).", "Of these, the runs added for the analysis of the shells (methods run: r²SCAN) used 8.3 vCPU-minutes.", "Of these, the runs added for the analysis of the Fermi level (methods run: r²SCAN) used 8.3 vCPU-minutes.", "A calculation may also rest on runs that weren't added for it."]}}